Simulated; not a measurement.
{"formula": "CdBrCl", "space_group": "P3m1", "property": "effective masses", "method": {"name": "r²SCAN+rVV10 without spin–orbit coupling or phonons, as the bare bands' conductivity masses, averaged over each edge's carriers at 300 K", "program": "The DFT code and BoltzTraP2 26.3.1", "known_error": "In our tests against HSE06 with spin–orbit coupling, r²SCAN's mean masses were 8% off for the electrons of 12 semiconductors and 13% off for the holes of nine, which were mostly too light."}, "notes": ["A carrier's mass is the harmonic mean over directions.", "The distance to the next band is the least at one k-point, among the states within 0.1 eV of the edge.", "Spin–orbit coupling splits a degenerate valence top, and can make the holes' density-of-states mass lighter.", "The remaining notes are on the crystal's structure and ground state.", "The gap of a halide in r²SCAN+rVV10 is typically 25 to 35% too narrow, by our tests."], "values": {"electron_mass_mₑ": 0.34, "electron_masses_by_direction_mₑ": {"in the ab plane": 0.32, "along c": 0.37}, "electron_density_of_states_mass_mₑ": 0.33, "effective_density_of_conduction_states_at_300_K_per_cm3": 4.8e+18, "conduction_bottom_at": "Γ", "distance_to_the_next_conduction_band_eV": 2.58, "hole_mass_mₑ": 1.8, "hole_masses_by_direction_mₑ": {"in the ab plane": 1.3, "along c": 11}, "hole_density_of_states_mass_mₑ": 5.0, "effective_density_of_valence_states_at_300_K_per_cm3": 2.8e+20, "valence_top_at": "A", "distance_to_the_next_valence_band_eV": 0.0}, "structure": {"cell": {"a": 3.908, "c": 6.05}, "sites": [["Cd", "1a", 0, 0, 0], ["Br", "1b", "1/3", "2/3", 0.2634], ["Cl", "1c", "2/3", "1/3", 0.7672]], "relaxed_in": "r²SCAN+rVV10", "starting_structure": "a calculated one from the Alexandria database"}, "ground_state": {"method": "r²SCAN+rVV10", "program": "dft", "energy_above_hull_meV_per_atom": 7, "magnetic_order": "none"}, "notes_on_the_results": {"notes": ["Two bands meet at the valence top, to within 5 meV."]}, "run_times": {"this_property": ["r²SCAN+rVV10 single point with band energies, 5 runs (3 atoms, 144 k-points): from 9 s (bands at 82 k-points) to 21 s (bands at 276 k-points) on 4 vCPUs (Intel Xeon), summing to 63 s.", "BoltzTraP2, band interpolation and Boltzmann transport (3 atoms, 4 bands, 580 irreducible k-points): 10 s on 4 vCPUs (Intel Xeon).", "Together these used 4.9 vCPU-minutes."]}}